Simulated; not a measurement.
{"formula": "SrCuRuO6", "space_group": "C2", "property": "orbital make-up of the electronic states", "method": {"name": "r²SCAN+U (U = 3 eV on Cu), with Löwdin's projections of the states", "program": "our DFT code", "known_error": "In our tests on eleven compounds of Cr to Ni, VASP's U, which acts on other orbitals than our DFT code's, gave the d states 1 to 9 points more of the valence edge, in one made the lowest empty state another band's, and moved the d states' centre up by up to 0.4 eV and the anion's p down by up to 0.6 in the five where those were compared, while another choice of orbitals often changes a share by 10 to 60% of itself."}, "notes": ["Our DFT code projects the states on free atoms' orbitals, made orthogonal by Löwdin's method, and our own script averages over energy, so counts and shares are approximate.", "A shell's centre is the mean energy of the middle 80% of its filled states, over all its element's atoms, and its marks are the means around their 10% and 90% points. Its count includes its share of the bonds, so a formally empty shell has one too.", "What a shell has below the lowest energy that is counted, as in the 2s bands of N, O and F, is left out, so its count can be short.", "Energies are from the valence-band top, and states are counted down to −12 eV. A shell may have gaps between its marks, so its centre is a mean and needn't be a level. Weight in a distant band can pull a mark far out, and the centre too.", "The U lowers the filled states of the shell that it acts on and raises the empty ones, so these figures depend on its size.", "The shares of the highest filled and the lowest empty state are means over any states that are degenerate with them. Those within 0.3 eV can differ, since a flatter band nearby can outweigh that state.", "The rest of the states lies in shells that aren't named, such as most elements' outer s, or in no orbital, as between the atoms. Most metals' empty p shells aren't projected on, so their neighbours' counts and shares take in part of that weight.", "The empty d shell of Sr is projected on for the shares, and not for the counts.", "The d shell of Sr is wide enough to take in part of the neighbours' states, so its weight in the filled states can be too high.", "The remaining notes are on the crystal's structure and ground state.", "r²SCAN+U can choose the wrong magnetic order, or give one to a crystal that really has none."], "caution": "The crystal's structure or ground state is in some doubt; see the notes after the results.", "structure": {"cell": {"a": 5.41, "b": 8.54, "c": 5.232, "beta": 95.14}, "sites": [["Sr", "2a", 0, 0, 0], ["Cu", "2b", 0, 0.6959, 0.5], ["Ru", "2b", 0, 0.3522, 0.5], ["O", "4c", 0.1151, 0.5373, 0.7024], ["O", "4c", 0.1563, 0.2463, 0.7518], ["O", "4c", 0.1942, 0.8499, 0.6662]], "relaxed_in": "r²SCAN+U (U = 3 eV on Cu)", "starting_structure": "a calculated one from the Alexandria database"}, "values": {"filled_shells": {"Cu 3d": {"electrons_per_atom": 9.0, "centre_eV": -4.32, "lower_mark_eV": -6.2, "upper_mark_eV": -1.8}, "Ru 4d": {"electrons_per_atom": 5.2, "centre_eV": -5.66, "lower_mark_eV": -6.8, "upper_mark_eV": -1.9}, "O 2p": {"electrons_per_atom": 4.8, "centre_eV": -3.1, "lower_mark_eV": -6.3, "upper_mark_eV": -1.0}}, "shares_within_0.3_eV_of_the_valence_band_top_percent": {"O 2p": 61, "Ru 4d": 30, "Cu 3d": 4, "Sr 4d": 2, "the rest": 3}, "shares_within_0.3_eV_of_the_conduction_band_bottom_percent": {"O 2p": 54, "Ru 4d": 37, "Cu 3d": 4, "Sr 4d": 2, "the rest": 3}, "shares_of_the_highest_filled_state_percent": {"O 2p": 66, "Ru 4d": 25, "Cu 3d": 6, "the rest": 2}, "shares_of_the_lowest_empty_state_percent": {"O 2p": 46, "Ru 4d": 42, "Sr 4d": 4, "Cu 3d": 4, "the rest": 3}, "other_spins_edge_below_the_valence_band_top_eV": 0.49, "other_spins_edge_above_the_conduction_band_bottom_eV": 0.35, "top_and_bottom_have_opposite_spins": false}, "ground_state": {"method": "r²SCAN+U", "program": "our DFT code", "energy_above_hull_meV_per_atom": 113, "magnetic_order": "ferromagnetic", "kind_of_order_is_decided_in_this_method": false}, "notes_on_the_results": {"notes": ["The remaining notes are on the crystal's structure and ground state.", "The magnetic order is undecided, since the lowest states are too close to rank with confidence.", "The gap depends on the order: in r²SCAN+U and on the same k-points, another state, with opposed spins and no net moment, has a gap of 0.31 eV.", "The crystal has moments on Ru, which has no U, and in our tests on such compounds so narrow a gap in r²SCAN+U was typically a seventh of HSE06's.", "The ground state leaves out spin–orbit coupling, which is strong on Ru, and can change or remove the moments, and with them the order and any gap."]}, "run_times": {"this_property": ["Our DFT code, r²SCAN+U single point with density of states, 2 runs (9 atoms, 448 k-points, 1,584-point k-mesh for the density of states, spin-polarised): 84 s to 1.7 min each on 16 vCPUs (AMD EPYC).", "Of these, the runs added for the analysis of the shells (methods run: r²SCAN+U) used 22 vCPU-minutes.", "Of these, the runs added for the analysis of the band edges (methods run: r²SCAN+U) used 27 vCPU-minutes.", "A calculation may also rest on runs that weren't added for it."]}}